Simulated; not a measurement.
{"formula": "FeSn(PO4)2", "space_group": "P2_1/m", "property": "dielectric response", "method": {"name": "r²SCAN+U (U = 2.5 eV on Fe) finite displacements for the vibrations and the Born charges, by forces and Berry phases, and HSE06 perturbation theory for the electronic permittivity, at 0 K, in its magnetic order and averaged over that order's domains", "program": "dft", "known_error": "In our tests of this method on magnetic insulators in which HSE06 gave a value, most of them with a U, the electronic permittivity was typically 5% from the measured one (12 crystals, whose mean errors reached 10%), and the static one typically 7% (15, many measured at room temperature, whose mean errors reached 21%)."}, "notes": ["Perturbation theory here doesn't take r²SCAN with spin, so the electronic permittivity is HSE06's, on the same structure.", "The indices and the reflectance, at normal incidence, hold well below the gap and above the vibrations, and the polarisability is by Clausius and Mossotti's relation. A single permittivity is a mean over directions, and the single index and the reflectance follow from the mean electronic permittivity. The principal indices are listed lowest first, and the birefringence is their spread.", "Tensors have x along a and y in the plane of a and b, and a Born tensor is that of the atom at its site's listed position, with a row for each direction of the field. An element's sites are numbered in the structure's order.", "The listed frequencies are harmonic, at Γ and transverse, with each degenerate set given once. Stability away from Γ wasn't calculated.", "The values leave out spin–orbit coupling.", "The remaining notes are on the crystal's structure and ground state.", "In our tests on oxides, the gap in r²SCAN with a U missed measured ones by 0.5 eV on average, and was about as often too wide as too narrow.", "r²SCAN+U can choose the wrong magnetic order, or give one to a crystal that really has none."], "values": {"static_permittivity": 7.16, "electronic_permittivity": 2.94, "ionic_permittivity": 4.22, "refractive_index": 1.71, "principal_refractive_indices": [1.703, 1.706, 1.73], "birefringence": 0.027, "reflectance_below_the_gap": 0.069, "electronic_polarisability_Å3_per_formula_unit": 13.6, "static_permittivity_tensor": [[6.48, 0, -0.09], [0, 8.58, 0], [-0.09, 0, 6.43]], "electronic_permittivity_tensor": [[2.9, 0, 0.01], [0, 2.91, 0], [0.01, 0, 2.99]], "born_charges_e": [{"site": "Fe", "mean": 2.44, "tensor": [[2.44, 0, 0.28], [0, 2.23, 0], [0.4, 0, 2.66]]}, {"site": "Sn", "mean": 4.17, "tensor": [[4.08, 0, 0.06], [0, 4.31, 0], [-0.14, 0, 4.14]]}, {"site": "P1", "mean": 3.69, "tensor": [[3.18, 0, -0.32], [0, 3.81, 0], [0.15, 0, 4.08]]}, {"site": "P2", "mean": 3.61, "tensor": [[3.88, 0, 0.56], [0, 2.92, 0], [-0.06, 0, 4.03]]}, {"site": "O1", "mean": -1.77, "tensor": [[-2.82, 0, 0.73], [0, -1.07, 0], [0.82, 0, -1.42]]}, {"site": "O2", "mean": -1.61, "tensor": [[-2.14, 0, -0.62], [0, -1.14, 0], [-0.59, 0, -1.55]]}, {"site": "O3", "mean": -1.76, "tensor": [[-1.12, 0, 0.12], [0, -1.12, 0], [0.08, 0, -3.04]]}, {"site": "O4", "mean": -1.7, "tensor": [[-1.18, 0, -0.22], [0, -1.04, 0], [-0.3, 0, -2.89]]}, {"site": "O5", "mean": -1.7, "tensor": [[-1.69, 0.1, -0.61], [-0.04, -1.9, 0.35], [-0.52, 0.29, -1.51]]}, {"site": "O6", "mean": -1.84, "tensor": [[-1.47, 0, 0.32], [-0.13, -2.55, 0.69], [0.34, 0.51, -1.49]]}], "infrared_active_frequencies_cm-1": [129, 143, 158, 166, 182, 198, 211, 229, 243, 285, 297, 303, 322, 331, 366, 372, 457, 507, 509, 518, 536, 566, 583, 646, 667, 892, 931, 937, 944, 1055, 1079, 1152, 1245], "permittivity_that_each_adds": [0.05, 0.19, 0.09, 1.12, 0.2, 0.15, 0.01, 0.31, 0.0, 0.16, 0.11, 0.0, 0.06, 0.43, 0.22, 0.02, 0.03, 0.04, 0.04, 0.05, 0.09, 0.01, 0.01, 0.09, 0.06, 0.25, 0.01, 0.04, 0.02, 0.17, 0.11, 0.06, 0.02], "other_optical_frequencies_cm-1": [66, 87, 128, 132, 143, 149, 163, 182, 194, 200, 215, 225, 286, 302, 305, 314, 340, 354, 365, 454, 487, 505, 552, 564, 577, 579, 650, 677, 900, 940, 941, 956, 1009, 1064, 1146, 1165], "highest_polar_longitudinal_frequency_cm-1": 1277}, "structure": {"cell": {"a": 4.945, "b": 5.937, "c": 9.886, "beta": 91.1}, "sites": [["Fe", "2e", 0.0696, 0.25, 0.2262], ["Sn", "2e", 0.4319, 0.25, 0.7233], ["P", "2e", 0.6102, 0.25, 0.4117], ["P", "2e", 0.865, 0.25, 0.9091], ["O", "2e", 0.1643, 0.25, 0.8717], ["O", "2e", 0.3093, 0.25, 0.3898], ["O", "2e", 0.6823, 0.25, 0.5637], ["O", "2e", 0.8418, 0.25, 0.0598], ["O", "4f", 0.2911, 0.5503, 0.1618], ["O", "4f", 0.2476, 0.5443, 0.6567]], "relaxed_in": "r²SCAN+U (U = 2.5 eV on Fe)", "starting_structure": "a calculated one from the Materials Project"}, "ground_state": {"method": "r²SCAN+U", "program": "dft", "energy_above_hull_meV_per_atom": 29, "magnetic_order": "antiferromagnetic"}, "notes_on_the_results": {"notes": ["Of the 4.22 that the ions add to the mean permittivity, 1.12 comes from the vibration at 166 cm⁻¹ (kinetic energy 53% Fe and 39% O) and 0.43 from that at 331 cm⁻¹ (66% O and 23% Sn). The lowest vibration that adds 0.1 or more is at 143 cm⁻¹ (52% Fe, 26% O and 20% Sn), and adds 0.19. The polar vibrations' mean frequency, weighted by what each adds and taken over inverse squares, is 227 cm⁻¹.", "The lowest optical vibration's kinetic energy is 35% Sn, 35% O, 16% Fe and 14% P, and the highest one's 59% O and 41% P.", "The structure's symmetry forbids piezoelectricity.", "A comparison in PBEsol, with a U of 3.5 eV on Fe, on the crystal relaxed again, gave no result. One of its runs stopped before its end. That relaxation, and any run in PBEsol with phonons or Berry phases, count in this record's times, but not in its values."]}, "run_times": {"this_property": ["r²SCAN+U finite-difference Γ-point phonons with their ground state (48 atoms, 30 k-points, spin-polarised): 2.1 h on 16 vCPUs (Intel Xeon).", "r²SCAN+U single point with Berry-phase polarisation, 73 runs (48 atoms, 48 k-points, spin-polarised): 42 s to 4.1 min each on 16 vCPUs, summing to 2.6 h.", "HSE06 single point (48 atoms, 8 k-points, spin-polarised): 15 min on 16 vCPUs (Intel Xeon).", "HSE06 DFPT permittivity and Born charges with their ground state (48 atoms, 8 k-points, further k-points of its own for the field's response, spin-polarised): 40 min on 32 vCPUs (Intel Xeon).", "PBEsol+U single point, 3 runs (48 atoms, spin-polarised): from 19 s (18 k-points) to 45 s (75 k-points) on 16 vCPUs (Intel Xeon), summing to 89 s.", "PBEsol+U search for the lowest filling of the orbitals (48 atoms, 9 k-points, spin-polarised, light settings): 93 s on 16 vCPUs (Intel Xeon).", "PBEsol+U relaxation (48 atoms, 18 k-points, spin-polarised, 7 steps): 32 s on 16 vCPUs (Intel Xeon).", "PBEsol+U single point with band energies, 2 runs (48 atoms, 75 k-points, spin-polarised): 80 s (bands at 7 k-points) and 3.4 min (bands at 88 k-points) on 16 vCPUs (Intel Xeon).", "PBEsol+U DFPT Γ-point phonons, permittivity and Born charges with their ground state, unfinished (48 atoms, 45 k-points, spin-polarised): 15 h on 16 vCPUs (Intel Xeon).", "Together these used 343 vCPU-hours."]}}